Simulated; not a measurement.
{"formula": "LaTiSbO6", "space_group": "P312", "property": "surface energy and band edges", "of": {"face": "(1 0 -1 0)", "terminations": ["Ti, with 2 O at 0.18 Å beneath it as cut", "LaO2, with Sb at 1.51 Å beneath it as cut"]}, "method": {"name": "r²SCAN on a slab", "program": "dft"}, "notes": ["The cut breaks 7.4 La–O (2.46 Å) and 7.4 Ti–O (1.97 Å) bonds per nm², for the two new faces together.", "The slab's two sides differ, so its energy and stress are their means, and any pair of numbers is in the order of the terminations.", "The slab is bare and stoichiometric. A learned potential (PET-OMat) chose its cut.", "The values leave out spin–orbit coupling.", "The remaining notes are on the crystal's structure and ground state.", "In a wide-gap oxide of Ti, V, Nb, Ta, Mo or W, the gap in r²SCAN is typically 0 to 15% below the measured edge of absorption, by our tests."], "caution": "Some of these results are doubtful; see the notes after them.", "structure": {"cell": {"a": 5.225, "c": 5.187}, "sites": [["La", "1a", 0, 0, 0], ["Ti", "1d", "1/3", "2/3", 0.5], ["Sb", "1f", "2/3", "1/3", 0.5], ["O", "6l", 0.0019, 0.3754, 0.289]], "relaxed_in": "r²SCAN", "starting_structure": "a calculated one from the Materials Project", "slab": {"atoms": 45, "thickness_A": 22.6, "surface_cell": {"a": 5.19, "b": 5.23, "gamma": 90.0}}}, "values": {"mean_surface_energy_J_per_m2": null, "ionisation_energy_eV": null, "electron_affinity_eV": null}, "ground_state": {"method": "r²SCAN", "program": "dft", "energy_above_hull_meV_per_atom": 8, "magnetic_order": "none"}, "notes_on_the_results": {"notes": ["As cut, the slab has an electric field inside, from a polar cut or from charge that passes between its sides, and it wasn't relaxed. Another termination of this face needn't have one. Such a field tilts a slab's levels, and makes its energy depend on its thickness. So its figures are unreliable, and none is given as a value.", "The remaining notes are on the crystal's structure and ground state.", "The crystal lies 8 meV per atom above another structure of this formula, one built by analogy with a form of LaTiTaO₆, in space group Pna2_1."], "on_the_method": {"known_error": "None applies, since it gives no value."}}, "run_times": {"this_property": ["The learned potential PET-OMat, first guess at the structure, which DFT may not use (9 atoms): 8 s on 4 vCPUs (Intel Xeon).", "The learned potential PET-OMat, screening and relaxations of candidate slabs, 5 runs (at most 128 atoms): from 75 s (1 face) to 10 min (12 faces) on 16 vCPUs (AMD EPYC), summing to 18 min.", "r²SCAN single point, 12 runs: from 16 s (36 atoms, 12 k-points, cell with vacuum) to 5.5 min (90 atoms, 66 k-points, cell with vacuum) on 16 vCPUs, summing to 15 min.", "r²SCAN single point, 10 runs: from 9 s (9 atoms, 96 k-points) to 95 s (54 atoms, 9 k-points, cell with vacuum) on 4 vCPUs, summing to 5.5 min.", "r²SCAN relaxation in a fixed cell, 2 runs (54 atoms, cell with vacuum): 3.9 min (8 k-points, 12 steps) and 6.3 min (6 k-points, 9 steps) on 4 vCPUs (Intel Xeon).", "r²SCAN relaxation in a fixed cell, 3 runs (cell with vacuum): from 43 s (36 atoms, 8 k-points, 7 steps) to 63 s (81 atoms, 6 k-points, 8 steps) on 16 vCPUs (AMD EPYC), summing to 2.6 min.", "r²SCAN single point with band energies, 2 runs (cell with vacuum): 57 s (54 atoms, 12 k-points, bands at 18 k-points) and 85 s (81 atoms, 9 k-points, bands at 14 k-points) on 16 vCPUs (AMD EPYC).", "r²SCAN single point with band energies (9 atoms, 4×4×4 k-mesh, bands at 1 k-point): 5 s on 4 vCPUs (AMD EPYC).", "HSE06 single point with band energies (9 atoms, 4×4×4 k-mesh, bands at 2 k-points): 15 s on 16 vCPUs (Intel Xeon).", "HSE06 single point, 2 runs (cell with vacuum): 59 s (36 atoms, 6 k-points) and 78 s (54 atoms, 4 k-points) on 16 vCPUs (AMD EPYC).", "Together these used 12 vCPU-hours.", "These runs were for 6 cuts of its faces together."]}}